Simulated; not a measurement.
{"formula": "C10H8N4I4", "space_group": "P-1", "property": "relaxed structure and formation energy", "method": {"name": "r²SCAN+rVV10", "program": "dft", "known_error": "On molecular and organic crystals with hydrogen in our tests, none with a Hubbard U, it put 14 formation energies 0.1 eV per atom below their measured enthalpies, and made volumes 5% too small, on average. Its competing phases and elements may have used any of our builds. Put on one zero, their energies agreed within 0.13 meV per atom in nine of ten, but about one magnetic run in fifty ended in another state."}, "notes": ["The values with spin–orbit coupling rest on a further run, with no atom moved. All the others leave it out.", "The hull is built from a list of measured and predicted phases of these elements, in the same method. Most of those were relaxed by a learned potential and then loosely by DFT, which in a few left the potential's cell as it was.", "The formation energy leaves out zero-point energy, which matters with so much hydrogen.", "The cohesive energy is relative to free atoms, and not to free molecules.", "An organic compound can lie far above the hull and still keep, since its bonds change only over high barriers.", "A label such as C1 counts that element's sites, in the structure's order.", "The formation energy is relative to graphite, H₂ molecules, N₂ molecules and solid I₂.", "Our list of phases has no other structure of this formula, so none was compared.", "With spin–orbit coupling a gap in r²SCAN+rVV10 is usually too narrow, so it needn't be nearer the real one than the gap without."], "caution": "Some of these results are doubtful; see the notes after them.", "structure": {"cell": {"a": 6.541, "b": 7.204, "c": 8.904, "alpha": 68.2, "beta": 84.04, "gamma": 81.78}, "sites": [["C", "2i", 0.0528, 0.3072, 0.2327], ["C", "2i", 0.0854, 0.6994, 0.5144], ["C", "2i", 0.0932, 0.192, 0.5584], ["C", "2i", 0.2354, 0.1978, 0.2957], ["C", "2i", 0.2556, 0.1398, 0.4622], ["H", "2i", 0.0272, 0.3554, 0.105], ["H", "2i", 0.1071, 0.148, 0.6875], ["H", "2i", 0.2172, 0.6556, 0.4453], ["H", "2i", 0.3593, 0.1593, 0.2182], ["N", "2i", 0.1025, 0.6431, 0.6737], ["N", "2i", 0.4341, 0.0327, 0.5433], ["I", "2i", 0.2472, 0.8284, 0.0569], ["I", "2i", 0.4012, 0.429, 0.7964]], "relaxed_in": "r²SCAN+rVV10", "before_relaxation": {"source": "a measured one from the Crystallography Open Database", "space_group": "P-1", "cell": {"a": 6.589, "b": 7.514, "c": 9.181, "alpha": 66.44, "beta": 82.25, "gamma": 79.81}, "sites": [["C", "2i", 0.0511, 0.2991, 0.2386], ["C", "2i", 0.082, 0.6941, 0.5202], ["C", "2i", 0.0953, 0.1986, 0.5517], ["C", "2i", 0.2331, 0.1906, 0.2986], ["C", "2i", 0.2555, 0.1408, 0.4588], ["H", "2i", 0.035, 0.3362, 0.1285], ["H", "2i", 0.1074, 0.1654, 0.6618], ["H", "2i", 0.193, 0.6539, 0.4577], ["H", "2i", 0.3398, 0.1509, 0.2329], ["N", "2i", 0.1033, 0.6451, 0.674], ["N", "2i", 0.4372, 0.0346, 0.5388], ["I", "2i", 0.2469, 0.8271, 0.0544], ["I", "2i", 0.4107, 0.4233, 0.8015]]}}, "values": {"formation_energy_eV_per_atom": 0.077, "energy_above_hull_meV_per_atom": 314, "cohesive_energy_eV_per_atom": 4.57, "band_gap_eV": 1.22, "gap_is_direct": true, "least_direct_gap_eV": 1.22, "density_g_per_cm3": 2.98, "volume_Å3_per_atom": 14.81, "magnetic_order": "none", "formation_energy_with_spin_orbit_eV_per_atom": 0.078, "band_gap_with_spin_orbit_eV": 1.03, "least_direct_gap_with_spin_orbit_eV": 1.03, "dimensions_of_bonding": 0, "is_polar": false, "nearest_neighbours_Å": {"C–H": 1.08, "N–N": 1.25, "C–N": 1.34, "C–C": 1.38, "N–I": 2.39, "I–I": 2.84}, "neighbours": {"C1 and C2": "1 H at 1.08 to 1.09 Å, 1 N at 1.34 Å and 1 C at 1.38 Å (N–C–C 121 to 122°)", "C3 and C4": "1 H at 1.08 Å and 2 C at 1.38 to 1.40 Å (C–C–C 118 to 119°)", "C5": "2 C at 1.39 and 1.40 Å and 1 N at 1.41 Å", "H1, H2, H3 and H4": "1 C at 1.08 to 1.09 Å", "N1": "2 C at 1.34 Å (121° apart) and 1 I at 2.39 Å", "N2": "1 N at 1.25 Å and 1 C at 1.41 Å (N–N–C 114°)", "I1": "1 I at 2.84 Å", "I2": "1 N at 2.39 Å and 1 I at 2.84 Å (N–I–I 179°)"}, "lowest_mixture_of_other_formulas": [{"formula": "C", "share_of_atoms": 0.385}, {"formula": "NH4I3", "space_group": "Pnma", "share_of_atoms": 0.308, "formation_energy_eV_per_atom": -0.387, "structure_is_from": "the Materials Project"}, {"formula": "NH4I", "space_group": "P4/nmm", "share_of_atoms": 0.231, "formation_energy_eV_per_atom": -0.499, "structure_is_from": "the Materials Project"}, {"formula": "N2", "space_group": "P4_2/mnm", "share_of_atoms": 0.077, "formation_energy_eV_per_atom": -0.047, "structure_is_from": "the Materials Project"}], "energy_above_that_mixture_meV_per_atom": 314}, "measured": ["Measured at 100 K: a = 6.589 Å, b = 7.514 Å, c = 9.181 Å, α = 66.44°, β = 82.25° and γ = 79.81° (Ravat et al., Crystal Growth & Design, 2015; COD 4513102). The relaxed volume is 5.9% smaller. In the measured cell, the relaxed fractional coordinates put every atom but H within 0.08 Å of its measured place, and every H within 0.22 Å. A measured place of H is often rough, above all where it was found with X-rays, which hardly see H and put it too near the atom that it is bonded to. One N atom's nearest N in the measured crystal lies at 1.20 Å, and in the relaxed one those two lie 1.26 Å apart. One I atom's nearest I in the measured crystal lies at 2.77 Å, and in the relaxed one those two lie 2.84 Å apart. Either the calculation or the measurement may be at fault, since published coordinates are often much less sure than the cell.", "Measured: volume 15.73 Å³/atom (100 K, diffraction)."], "notes_on_the_results": {"notes": ["DFT reaches this structure both by itself and after a learned potential has taken the relaxation's first steps. No distortion of lower symmetry was looked for, except any that an order of spins or orbitals brings, so the crystal may be unstable against one.", "Its volume ends 6% smaller than in the measured structure from which it began. The calculation leaves out thermal and zero-point expansion.", "The strongest bonds, judged by their lengths, form separate C₁₀H₈N₄I₄ groups, and the shortest contact between those is H–H at 2.24 Å. Between atoms other than H it is C–C at 3.33 Å.", "No moments survive from a start with parallel spins.", "The band gap is direct, at the zone-boundary point k = (0, 0, 0.5). Here k is in the reciprocal axes of the conventional cell.", "In our tests on crystals of molecules, so narrow a gap in r²SCAN+rVV10 was typically 25 to 40% narrower than HSE06's, which may itself be too narrow."]}, "run_times": {"relaxation_and_ground_state": ["The learned potential PET-MAD, first guess at the structure, which DFT may not use (26 atoms): 23 s on 4 vCPUs (AMD EPYC).", "r²SCAN+rVV10 single point, 2 runs (26 atoms, 24 k-points, spin-polarised): 11 to 12 s each on 16 vCPUs (AMD EPYC).", "r²SCAN+rVV10 single point (26 atoms, 18 k-points): 12 s on 4 vCPUs (AMD EPYC).", "r²SCAN+rVV10 relaxation, 4 runs (26 atoms): from 10 s (32 k-points, 2 steps) to 30 s (24 k-points, 15 steps) on 16 vCPUs (AMD EPYC), summing to 71 s.", "r²SCAN+rVV10 single point with band energies, 3 runs (26 atoms, 32 k-points): from 10 s (bands at 47 k-points) to 18 s (bands at 124 k-points) on 16 vCPUs (AMD EPYC), summing to 38 s.", "r²SCAN+rVV10+SOC single point with band energies, 2 runs (26 atoms, 18 k-points): 17 s (bands at 15 k-points) and 17 s (with a search for the band edges over many further k-points) on 16 vCPUs (AMD EPYC).", "Together these used 47 vCPU-minutes."]}}